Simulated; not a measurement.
{"formula": "Hf2FeCo2", "space_group": "Immm", "property": "magnetocrystalline anisotropy and orbital moments", "method": {"name": "r²SCAN with spin–orbit coupling, in the projected form, by second variation, summed by tetrahedra", "program": "dft", "known_error": "On 20 ferromagnetic metals in our tests, given their measured structures and orders, it had the measured easy direction for 16 and the anisotropy constant within a factor of two for 10, but another order can reverse its sign. r²SCAN has no unique form for spins that can tilt. On 60 random magnets with small cells, in the DFT code but with smearing, older PAW data and coarser k-meshes, the spin–orbit part in its multicollinear form, which we trust less, differed from the projected form's by a median of 21%, and had the other sign for 6. In the projected form, second variation came within 10% of self-consistent runs for 56 of the 58 of those that had both."}, "notes": ["With so heavy an element, second variation can be a third off a self-consistent result.", "The anisotropy is for 0 K, and includes the dipolar energy. We haven't tested the orbital moments against measurements.", "The remaining notes are on the crystal's structure and ground state.", "r²SCAN puts the magnetic metals Cr, Fe and Co too low in energy beside many of their compounds, so one that has been made can seem unstable, most of all where that element is among its competing phases.", "r²SCAN can give a metal moments that are too large, or that the real one lacks, and can choose the wrong order."], "caution": "The crystal's structure or ground state is in some doubt; see the notes after the results.", "structure": {"cell": {"a": 3.842, "b": 5.14, "c": 7.673}, "sites": [["Hf", "4i", 0, 0, 0.2966], ["Fe", "2b", 0, 0.5, 0.5], ["Co", "4g", 0, 0.2635, 0]], "relaxed_in": "r²SCAN", "starting_structure": "a calculated one from the Alexandria database"}, "values": {"anisotropy_constant_MJ_per_m3": 0.45, "anisotropy_energy_meV_per_magnetic_atom": 0.071, "easy_axis": "b", "hard_axis": "a", "direction_is_clear_of_the_k_point_error": true, "orbital_moments_μB": {"spins along b": {"Hf": 0.002, "Fe": 0.057, "Co": 0.086}, "spins along c": {"Hf": -0.019, "Fe": 0.045, "Co": 0.06}}}, "ground_state": {"method": "r²SCAN", "program": "dft", "energy_above_hull_meV_per_atom": 126, "magnetic_order": "antiferromagnetic"}, "notes_on_the_results": {"notes": ["In the calculated order, spins are parallel out to 3.84 Å, and opposed in all of the Co–Fe pairs at 4.02 Å and in none at 4.25 Å. The real crystal's pattern can be another.", "Spin–orbit coupling is added to the collinear state by second variation. In r²SCAN the spin moments within atomic spheres are Hf ±0.03, Fe ±2.73, Co ±1.10 μB. The magnetic atoms are taken to be those of Fe and Co.", "The easiest direction is b. Spins along c cost 0.071 meV per magnetic atom more, and along a, the hardest, 0.120. The barrier between the first two is K = 0.45 MJ/m³, to within about 0.10 from the k-points and how they are summed.", "In meV per magnetic atom, the energy along c less that along b is made of +0.0299 from spin–orbit coupling in second variation with smearing, +0.0019 from removing the smearing and +0.0394 from the dipolar fields between the atoms (without a sample's shape). Half the change in each element's spin–orbit energy is Hf −0.0010, Fe −0.0486, Co +0.0766. That splits what two elements cause together equally between them, and would add up to the first part if second order were exact.", "Orbital moments are means over a site's atoms, projected on orthogonalised (Löwdin) atomic orbitals, in second variation, and positive where parallel to the atom's spin.", "The dipolar part is summed over the spin density of the run without spin–orbit coupling. It leaves out each atom's field on itself, taking an atom to be all the points that lie nearest to it. With touching spheres as the atoms, it would be +0.0418 meV per magnetic atom, in place of +0.0394.", "In its projected form, r²SCAN sees the spin density only along the direction that is being tested, so a tilt of the spins away from that direction has no exchange field.", "The finest k-mesh has 6,912 points. The directions' energies are summed on it by tetrahedra, which have no smearing but converge more slowly with the k-mesh. The density, the spin and orbital moments and the elements' shares have a Gaussian smearing of 0.1 eV. The PAW data and the cutoff, of 561 eV, are the defaults of the DFT code.", "The remaining notes are on the crystal's structure and ground state.", "Against the structure on which the magnetic orders were first compared, the lowest one's relaxation strains the crystal by up to 2.8%."]}, "run_times": {"this_property": ["r²SCAN single point (10 atoms, 256 k-points, spin-polarised): 17 s on 8 vCPUs (Intel Xeon).", "NumPy and SciPy, dipolar sum over the spin density: 3 s on 8 vCPUs (Intel Xeon).", "r²SCAN single point with force-theorem magnetic anisotropy, continued from the converged state, 2 runs (10 atoms, 256 k-points, spin-polarised): 3.2 min (2,048-point k-mesh for the non-self-consistent bands) and 6.7 min (6,912-point k-mesh for the non-self-consistent bands) on 8 vCPUs (Intel Xeon).", "Together these used 82 vCPU-minutes."]}}